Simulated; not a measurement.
{"property": "XPS core-level shifts at a defect", "host": "germanium", "formula": "Ge", "space_group": "Fd-3m", "defect": "Si on a site of Ge", "symbol": "Si_Ge(0)", "charge": 0, "series": ["Core-level shifts of the host's atoms around a guest on a site of Ge in germanium"], "method": "Every value is calculated by DFT, and not measured, in the plane-wave PAW program VASP 6.6.1. The cell has 216 sites, on the measured lattice (at 298 K, doi:10.1107/S0021889875010965), with one mean-value k-point, a cutoff of 410 eV, a finer grid for the density than usual and the PAW files Ge_GW and Si_GW. The Ge that gets a hole has Ge_d_GW instead, whose d shell is in the valence, both with the hole and without, but not in the relaxation or the table of atoms. The start is the lowest state of this charge in an earlier search of many sites, shapes and spins, in r²SCAN and HSE06. Its relaxation is in the meta-GGA r²SCAN, as a closed shell. That state's bonds, charges and core levels are used to choose at most three atoms, within 5.5 Å of the defect. On that structure, r²SCAN, the screened hybrid HSE06 and the GGA PBEsol give each one's binding energy as the difference of two total energies (ΔSCF), without and with a whole core hole. Its electron leaves the cell, the valence electrons relax, and the atoms and the other core electrons are held. The hole has no spin, and there is no spin–orbit coupling. Such an energy holds a constant of the PAW file, so only its shift is given, from a reference in the same supercell. Our own code aligns each cell with the perfect one by its far atoms' core levels, and takes out the potential of a charged defect's images, as Kumagai and Oba's point charges (Phys. Rev. B 89, 195205) in the crystal's calculated static permittivity. Bader charges are from critic2, with the smooth valence density summed in the whole density's basins, so they can differ from all-electron ones. The warm-ups start from neutral atoms' density, which in a charged cell draws a harmless warning from VASP's mixer (BRMIX).", "definitions": "A positive shift is to a higher binding energy. It's that between two peaks of one sample, with one Fermi level, in the limit of few defects. A defect that moves the Fermi level also moves all the peaks together, which isn't counted. A charged defect's own potential is counted, with no screening by free carriers or by a nearby defect of the other sign. The initial-state part is from the Kohn–Sham core level in the ground state, and the screening part is the rest, which is negative where the electrons screen the hole better than at the reference. The final state is the one that an SCF with a closed shell reached, and there are no satellites, widths or intensities. Few atoms lie beside a dilute defect, so a shift doesn't show that its peak could be seen. A small v is a vacancy.", "lab_check": "This method missed its lab check, whose mark was a mean miss of 25%. On 36 shifts of a host's atom with one or two known bonds changed, r²SCAN's mean miss was 0.63 eV, or 56% of the measured shifts' mean size (59% in HSE06 and 52% in PBEsol). Of the 34 that were measured at 0.3 eV or more, it gave 33 the right sign and 1 almost no shift, but it gave the smaller shift of Si–H in silicon the wrong sign. All are lines of O, C, Si, Ge or As, so no metal's line was checked, and none was measured at a lone defect in a bulk crystal. They are of the same bond at a surface, at an interface or in a film, where its strain, screening and charge differ. Our shift was too large in 13 of the 14 where our defect was charged (mostly O–H), and too small in 15 of the 22 where it was neutral. On 6 shifts between two forms of a guest, mostly in heavily doped or implanted samples, r²SCAN's mean miss was 2.55 eV (89%), with every sign right. Most of that miss is from two shifts in SiO₂ between forms of opposite charge, which it made about 2.5 times too large.", "known_error": "In our tests in r²SCAN, a cell about twice as large moved 35 shifts at 16 charged defects by a mean 0.02 eV (1.5% of their mean size) and at most 0.08, and 12 shifts at 6 neutral ones by a mean 0.04 eV (6%) and at most 0.15, at a deep defect in silicon. A cutoff of 600 eV with harder PAW files for the light elements moved 20 shifts by a mean 0.01 eV (0.7%). Like atoms' core levels in the perfect cells differ by up to 0.04 eV, and mostly by under 0.01, so a shift of under 0.1 eV means little. Searching 61 defects again, with three times the random moves, found a lower state at 7 of their 183 stable charges (4%).", "notes": ["Si's own line isn't given, as this defect is the reference for Si's other forms in this crystal.", "With one k-point, atoms that should be alike beside a deep defect in silicon can differ in their places and shifts, and the most shifted of them is the one given. This host's narrow gap probably gives it the same error."], "lines": [{"line": "Ge 2p", "atom": "Ge5", "which": "the Ge whose bonds the defect changes most, or one of several such, which is on or near a site of its own, 2.4 Å from the nearest part of the defect", "neighbours_in_r²SCAN": "1 Si at 2.41 Å and 3 Ge at 2.45 Å", "Bader_charge_in_r²SCAN_e": -0.09, "against": "the line of Ge in the perfect crystal", "shift_eV": {"r²SCAN": 0.0, "HSE06": 0.0, "PBEsol": 0.0}, "agreement_between_methods": "The three methods agree that it's within 0.1 eV of zero. They span 0.00 eV.", "parts_in_r²SCAN_eV": {"initial_state": -0.01, "screening": 0.01}, "alignment_and_images_included_in_r²SCAN_eV": 0.0, "reference_sites_in_r²SCAN": [{"neighbours": "4 Ge at 2.45 Å", "Bader_charge_e": 0.0}]}], "structure_in_r²SCAN": {"shape": "One Si lies on a 4-fold site of Ge, with 4 Ge at 2.41 Å.", "largest_force_eV_per_Å": 0.02, "triplet_above_the_closed_shell_at_this_structure_and_k_point_eV": 0.69, "nearest_and_most_shifted_atoms": {"columns": "atom, x, y and z (Å from the defect's middle), Bader charge (e), and initial-state shift (eV; Ge 2p) from its own site in the perfect crystal, or for one of the defect's own atoms from its reference. The initial-state shifts of Ge are rough here, with the d shell frozen, which has moved them by up to 0.6 eV, or more than their size", "rows": ["Si1 0.000 0.000 0.000 +0.35 –", "Ge2 1.388 1.388 1.392 -0.09 -0.03", "Ge3 1.388 -1.392 -1.388 -0.09 -0.03", "Ge4 -1.392 1.388 -1.388 -0.08 -0.03", "Ge5 -1.391 -1.391 1.391 -0.09 -0.03", "Ge6 2.820 -0.001 -2.820 +0.00 +0.01", "Ge7 2.820 2.820 0.001 +0.00 +0.01", "Ge8 -2.820 -0.001 -2.820 +0.00 +0.01", "Ge9 -0.001 2.821 -2.820 +0.00 +0.01", "Ge10 -2.821 2.820 0.001 +0.00 +0.01", "Ge11 2.820 -2.821 0.001 +0.00 +0.01", "Ge12 2.820 -0.001 2.821 +0.00 +0.01", "Ge13 -0.001 2.820 2.821 +0.00 +0.01", "Ge14 -0.001 -2.821 -2.820 +0.00 +0.01", "Ge15 -2.820 -2.821 0.000 +0.00 +0.01", "Ge16 -2.820 0.000 2.821 +0.00 +0.01"]}, "primitive_cell_Å": ["0.0000 2.8289 -2.8289", "-2.8285 -2.8288 0.0000", "0.0000 2.8289 2.8289"], "supercell_matrix": [[3, 6, 3], [3, 0, 3], [3, 0, -3]], "nearest_image_Å": 17}, "run_times": ["r²SCAN relaxation in VASP, with core levels and a triplet's single point (216 atoms): 640 s on 16 vCPUs (AMD EPYC).", "r²SCAN relaxation of the perfect cell in VASP, with core levels (216 atoms): 403 s on 16 vCPUs (AMD EPYC).", "r²SCAN single point in VASP, and its Bader charges in critic2, 2 runs (216 atoms): 897 to 1,007 s each on 16 vCPUs (AMD EPYC).", "r²SCAN single points without a core hole and with each, in VASP, from a semilocal warm-up, 2 runs (216 atoms): 1,003 to 1,184 s each on 16 vCPUs (AMD EPYC).", "HSE06 single point without a core hole, in VASP, from a semilocal warm-up, 3 runs (216 atoms): 1,335 to 2,345 s each on 16 vCPUs (AMD EPYC, Intel Xeon).", "HSE06 single point with a core hole, in VASP, from a semilocal warm-up, 2 runs (216 atoms): 1,995 to 2,896 s each on 16 vCPUs (AMD EPYC).", "PBEsol single points without a core hole and with each, in VASP, from a semilocal warm-up, 2 runs (216 atoms): 379 to 535 s each on 16 vCPUs (AMD EPYC).", "PBEsol single point without a core hole, in VASP, from a semilocal warm-up (216 atoms): 180 s on 16 vCPUs (AMD EPYC)."]}